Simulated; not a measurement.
{"formula": "TiMoAs", "space_group": "P-62m", "property": "plasma frequency and Fermi velocity", "method": {"name": "r²SCAN", "program": "The DFT code and BoltzTraP2 26.3.1", "known_error": "In our tests on 28 metals, its plasma frequencies missed the measured ones by 13% in the median and were mostly too high, most of all in the magnets Fe and FeSn, at 1.7 and 2.6 times the measured."}, "notes": ["BoltzTraP2 interpolated the bands from 336 irreducible k-points. The sums over the Fermi surface are at 300 K, without spin–orbit coupling. The plasma frequency is Drude's, unscreened. All electrons are taken to have one mean free path λ, which isn't calculated. Correlations that make electrons heavier are left out."], "values": {"plasma_frequency_eV": 2.23, "rms_fermi_velocity_1e5_m_per_s": 2.94, "resistivity_times_mean_free_path_1e-16_ohm_m2": 31.5, "lowest_plasma_frequency_eV": 1.74, "highest_plasma_frequency_eV": 2.98, "resistivity_times_mean_free_path_along_best_axis_1e-16_ohm_m2": 17.7, "resistivity_times_mean_free_path_along_worst_axis_1e-16_ohm_m2": 51.5}, "structure": {"cell": {"a": 6.92, "c": 3.361}, "sites": [["Ti", "3f", 0.4005, 0, 0], ["Mo", "3g", 0.7384, 0, 0.5], ["As", "1a", 0, 0, 0], ["As", "2d", "1/3", "2/3", 0.5]], "relaxed_in": "r²SCAN", "starting_structure": "a calculated one from the Alexandria database"}, "ground_state": {"method": "r²SCAN", "program": "dft", "energy_above_hull_meV_per_atom": 39, "magnetic_order": "none"}, "notes_on_the_results": {"notes": ["The plasma frequency is 1.74 eV in the ab plane and 2.98 along c, with a root mean square of 2.23. On their own k-mesh, these sums have 0.34 states per eV and atom at the Fermi level.", "The resistivity times λ is 51.5 × 10⁻¹⁶ Ω m² in the ab plane and 17.7 along c, with a harmonic mean of 31.5."]}, "run_times": {"this_property": ["r²SCAN single point with band energies (9 atoms, 432 k-points, bands at 64 k-points): 23 s on 4 vCPUs (AMD EPYC).", "r²SCAN single point with band energies, 4 runs (9 atoms, 432 k-points): from 10 s (bands at 154 k-points) to 19 s (bands at 320 k-points) on 16 vCPUs (AMD EPYC), summing to 59 s.", "BoltzTraP2, band interpolation and Boltzmann transport, 3 runs (9 atoms, 6 bands): from 4 s (64 irreducible k-points) to 4 s (336 irreducible k-points) on 4 vCPUs (AMD EPYC), summing to 12 s.", "Together these used 18 vCPU-minutes."]}}